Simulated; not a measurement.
{"material": "P-6m2 NbN(10-10) on Fm-3m TaN(100)", "family": "joints between two conductors", "design": {"substrate": "TaN Fm-3m", "film": "NbN P-6m2", "fit": 1}, "method": "One abrupt interface between two stoichiometric slabs in vacuum, at 0 K, with the film strained to the substrate. Indices are on the axes of each space group's standard setting. Each crystal was relaxed beforehand in r²SCAN+rVV10 in VASP. The learned potential PET-MAD ranked its faces and endings, and with D3 chose the arrangement, and but for magnetic metals and some other magnets set the film's thinning and inner displacements and each slab's far face, which DFT holds as they are. r²SCAN+rVV10 in our DFT code (PAW, 480 eV, dipole correction) relaxed up to 6 Å on each side of the interface, and the same atoms of each slab alone, for up to three pairs of endings. The values are those of the pair with the highest work of separation less the cost of its two cuts, which is the potential's less what the bare slabs gain in DFT.", "check_against_measurements": {"summary": "The works were compared with published values for 30 pairs. The 6 pairs of solid elements, whose values rest on estimated surface energies, were 0.27 J/m² off (root mean square), but the 24 of a metal on a carbide, nitride or boride, mostly measured as liquid drops and then raised by 28% (the median by which the solid metals' calculated surface energies exceed their liquids' measured surface tensions), were 1.3 J/m² too high on average, and their differences hardly beat predicting none (1.15 against 1.26 J/m²). The work functions of 41 faces, nearly all of elements, were 0.31 eV off, and 0.11 eV too low on average. Works between other compounds, and the distance, are unchecked. About a fifth of the library was added after this comparison: most of its magnets, ordered alloys and semimetals, every crystal of over 24 atoms, and those with Pr, Nd or a noble gas.", "properties": {"work of separation": {"bar": "missed, with an error in a change of 1.18 J/m², against a bar of 0.45 and 1.44 for predicting no change", "least_change_taken_as_resolved": "1.45 J/m²"}, "contact potential": {"bar": "missed, with an error in a change of 0.41 eV, against a bar of 0.30 and 0.82 for predicting no change", "least_change_taken_as_resolved": "0.45 eV"}}}, "warnings": ["Nothing tests how far the two crystals would react in time, or whether this interface could be grown. Other faces, endings or oxygen contents can give very different values."], "substrate": {"formula": "TaN", "space_group": "Fm-3m", "lattice_lengths_A": [4.389, 4.389, 4.389], "face": "(100)", "cells_in_the_ending": 1, "outer_planes_before_relaxing": "TaN, TaN at 2.2 Å", "on_the_relaxed_bare_face": "each element's outermost atom lies at a depth of 0.0 Å for N and 0.4 Å for Ta", "bare_work_function_eV": 3.09}, "film": {"formula": "NbN", "space_group": "P-6m2", "lattice_lengths_A": [2.948, 2.948, 2.873], "face": "(10-10)", "cells_in_the_ending": 1, "outer_planes_before_relaxing": "N, Nb at 0.9 Å, N at 2.6 Å", "on_the_relaxed_bare_face": "each element's outermost atom lies at a depth of 0.0 Å for N and 0.6 Å for Nb", "note": "The lattice lengths are the unstrained crystal's, and the bare levels the strained film's.", "bare_work_function_eV": 5.58}, "fit": "9 cells of NbN(10-10) on 8 of TaN(100), with [1-210] along [001], in 77.0 Å² and 186 atoms; the film is strained by +1.8% and −0.8% in the plane and −0.2% along its normal", "values": {"work_of_separation_J_per_m2": 2.65, "shortest_distance_across_A": 1.91, "contact_potential_eV": 2.48}, "standard_errors": {}, "definitions": {"work_of_separation_J_per_m2": "The energy to part the interface into two relaxed slabs, with the film still strained.", "shortest_distance_across_A": "The shortest distance between an atom of the substrate and one of the film.", "contact_potential_eV": "The film's work function less the substrate's, on the bare faces that join."}, "search": ["the learned potential PET-MAD, with D3's dispersion, relaxed 32 placings, and has a work of separation of 2.67 J/m² for this one", "TaN ends, before relaxing and in one cell of its face, in TaN, TaN at 2.2 Å", "NbN ends, before relaxing and in one cell of its face, in N, Nb at 0.9 Å, N at 2.6 Å"], "other_endings": [], "bonding": "shortest distance across 1.91 Å (N–Ta, the film's atom first); contacts within 1.17 times their covalent radii and 0.7 Å of both atoms' shortest: N–Ta 11.7 per nm² at 1.91–2.40 Å, Nb–Ta 2.6 per nm² at 2.98–3.21 Å", "structure": {"cell_A": [[6.206, 6.206, 0.0], [-6.206, 6.206, 0.0], [0.0, 0.0, 38.4]], "symbols": "Ta N Ta N Ta N Ta N Ta N Ta N Ta N Ta N Ta N Ta N Ta N Ta N Ta N Ta N Ta N Ta N Ta N Ta N Ta N Ta N Ta N Ta N Ta N Ta N Ta N Ta N Ta N Ta N Ta N Ta N Ta N Ta N Ta N Ta N Ta N Ta N Ta N Ta N Ta N Ta N Ta N Ta N Ta N Ta N Ta N Ta N Ta N Ta N Nb N Nb N Nb N Nb N Nb N Nb N Nb N Nb N Nb N Nb N Nb N Nb N Nb N Nb N Nb N Nb N Nb N Nb N Nb N Nb N Nb N Nb N Nb N Nb N Nb N Nb N Nb N Nb N Nb N Nb N Nb N Nb N Nb N Nb N Nb N Nb N Nb N Nb N Nb N Nb N Nb N Nb N Nb N Nb N Nb N", "substrate_atoms": 96, "positions_from_the_learned_potential_A": [[-1.83, 4.55, 7.31], [2.83, 9.21, 6.95], [2.87, 9.23, 9.24], [-1.79, 4.58, 9.49], [-1.84, 4.57, 11.7], [2.8, 9.22, 11.49], [3.0, 9.2, 13.76], [-1.89, 4.78, 13.81], [-1.73, 4.53, 15.97], [2.79, 9.33, 16.03], [2.89, 9.24, 18.72], [-1.74, 4.6, 18.04], [-1.83, 7.65, 7.31], [-3.38, 6.11, 6.95], [-3.34, 6.13, 9.24], [-1.79, 7.68, 9.49], [-1.84, 7.67, 11.7], [-3.4, 6.11, 11.49], [-3.42, 6.3, 13.77], [-1.63, 7.62, 13.81], [-1.85, 7.76, 15.97], [-3.28, 6.09, 16.04], [-3.41, 6.14, 18.58], [-1.77, 7.69, 18.04], [1.27, 1.45, 7.31], [5.93, 6.11, 6.95], [5.97, 6.13, 9.24], [1.31, 1.48, 9.49], [1.26, 1.46, 11.7], [5.91, 6.11, 11.49], [-0.06, 12.33, 13.77], [1.27, 1.72, 13.82], [1.36, 1.42, 15.96], [5.84, 6.24, 15.92], [6.05, 6.1, 18.02], [1.36, 1.51, 18.08], [1.27, 4.55, 7.31], [-0.28, 3.0, 6.95], [-0.24, 3.02, 9.24], [1.31, 4.58, 9.49], [1.26, 4.57, 11.7], [-0.3, 3.01, 11.49], [-0.28, 3.23, 13.79], [1.52, 4.56, 13.8], [1.25, 4.64, 15.97], [-0.2, 2.98, 16.05], [-0.23, 2.95, 18.58], [1.29, 4.62, 18.04], [1.27, 7.65, 7.31], [-0.28, 6.11, 6.95], [-0.24, 6.13, 9.24], [1.31, 7.68, 9.49], [1.26, 7.67, 11.7], [-0.3, 6.11, 11.49], [-0.1, 6.09, 13.77], [1.22, 7.88, 13.8], [1.37, 7.64, 15.96], [-0.28, 6.2, 16.0], [-0.22, 6.14, 18.55], [1.32, 7.66, 18.04], [1.27, 10.76, 7.31], [-0.28, 9.21, 6.95], [-0.24, 9.23, 9.24], [1.31, 10.79, 9.49], [1.26, 10.77, 11.7], [-0.3, 9.22, 11.49], [-0.32, 9.4, 13.77], [1.47, 10.72, 13.83], [1.24, 10.87, 15.99], [-0.19, 9.19, 16.04], [-0.22, 9.33, 18.59], [1.36, 10.76, 18.11], [4.38, 4.55, 7.31], [2.83, 3.0, 6.95], [2.87, 3.02, 9.24], [4.42, 4.58, 9.49], [4.36, 4.57, 11.7], [2.8, 3.01, 11.49], [-3.16, 9.23, 13.76], [4.36, 4.82, 13.81], [4.46, 4.51, 15.96], [2.81, 3.08, 16.02], [2.88, 3.05, 18.73], [4.42, 4.57, 18.07], [4.38, 7.65, 7.31], [2.83, 6.11, 6.95], [2.87, 6.13, 9.24], [4.42, 7.68, 9.49], [4.36, 7.67, 11.7], [2.8, 6.11, 11.49], [2.82, 6.33, 13.79], [4.62, 7.67, 13.8], [4.3, 7.79, 15.94], [2.9, 6.08, 16.06], [2.97, 6.15, 18.58], [4.41, 7.71, 18.05], [3.9, 8.23, 31.45], [3.9, 6.15, 30.62], [2.87, 7.19, 28.93], [2.87, 5.12, 28.07], [3.9, 8.22, 26.37], [3.91, 6.15, 25.53], [2.87, 7.18, 23.83], [2.87, 5.13, 22.98], [1.84, 6.14, 21.24], [3.86, 6.16, 20.43], [-0.23, 4.09, 31.45], [-0.23, 2.02, 30.62], [-1.27, 3.05, 28.93], [4.94, 7.19, 28.07], [-0.23, 4.08, 26.37], [-0.23, 2.02, 25.53], [-1.26, 3.05, 23.83], [4.96, 7.17, 22.96], [3.9, 8.22, 21.29], [-0.24, 2.07, 20.43], [1.84, 6.16, 31.45], [1.83, 4.08, 30.62], [0.8, 5.12, 28.93], [0.8, 3.05, 28.07], [1.83, 6.15, 26.37], [1.84, 4.09, 25.53], [0.8, 5.12, 23.82], [0.79, 3.05, 22.98], [-0.23, 4.08, 21.24], [1.92, 4.0, 20.53], [5.97, 6.16, 31.45], [-0.23, 10.29, 30.62], [4.94, 5.12, 28.93], [-1.27, 9.26, 28.07], [5.97, 6.15, 26.37], [-0.23, 10.29, 25.53], [4.95, 5.12, 23.82], [-1.26, 9.25, 22.98], [3.91, 4.09, 21.28], [-0.23, 10.24, 20.44], [1.84, 2.02, 31.45], [-4.37, 6.15, 30.62], [0.8, 0.98, 28.93], [0.8, 11.33, 28.07], [1.83, 2.02, 26.37], [-4.37, 6.15, 25.53], [0.79, 0.97, 23.82], [0.78, 11.34, 22.96], [5.97, 6.15, 21.21], [-4.32, 6.15, 20.43], [3.9, 4.09, 31.45], [-2.3, 8.22, 30.62], [2.87, 3.05, 28.93], [-3.34, 7.19, 28.07], [3.9, 4.08, 26.37], [-2.3, 8.22, 25.53], [2.87, 3.05, 23.83], [-3.33, 7.18, 22.98], [1.83, 2.01, 21.28], [-2.39, 8.31, 20.53], [1.84, 10.29, 31.45], [1.83, 8.22, 30.62], [0.8, 9.26, 28.93], [0.8, 7.19, 28.07], [1.83, 10.29, 26.37], [1.84, 8.22, 25.53], [0.8, 9.25, 23.83], [0.81, 7.19, 22.97], [-0.24, 8.23, 21.25], [1.92, 8.32, 20.53], [-2.3, 6.16, 31.45], [-2.3, 4.08, 30.62], [-3.34, 5.12, 28.93], [2.87, 9.26, 28.07], [-2.3, 6.15, 26.37], [-2.3, 4.09, 25.53], [-3.33, 5.12, 23.83], [2.87, 9.25, 23.0], [1.83, 10.29, 21.3], [-2.4, 4.0, 20.52], [-0.23, 8.23, 31.45], [-0.23, 6.15, 30.62], [-1.27, 7.19, 28.93], [-1.27, 5.12, 28.07], [-0.23, 8.22, 26.37], [-0.23, 6.15, 25.53], [-1.26, 7.18, 23.82], [-1.27, 5.11, 22.97], [-2.31, 6.16, 21.25], [-0.23, 6.15, 20.51]], "relaxed_positions_A": [[-1.83, 4.55, 7.31], [2.83, 9.21, 6.95], [2.87, 9.23, 9.24], [-1.79, 4.58, 9.49], [-1.84, 4.57, 11.7], [2.8, 9.22, 11.49], [2.84, 9.04, 13.72], [-2.05, 4.58, 13.78], [-1.75, 4.49, 15.91], [2.76, 9.28, 16.04], [2.85, 9.19, 18.59], [-1.78, 4.53, 18.0], [-1.83, 7.65, 7.31], [-3.38, 6.11, 6.95], [-3.34, 6.13, 9.24], [-1.79, 7.68, 9.49], [-1.84, 7.67, 11.7], [-3.4, 6.11, 11.49], [-3.57, 6.13, 13.75], [-1.81, 7.44, 13.8], [-1.82, 7.73, 15.92], [-3.3, 6.06, 16.0], [-3.4, 6.07, 18.55], [-1.81, 7.63, 18.0], [1.27, 1.45, 7.31], [5.93, 6.11, 6.95], [5.97, 6.13, 9.24], [1.31, 1.48, 9.49], [1.26, 1.46, 11.7], [5.91, 6.11, 11.49], [-0.07, 12.31, 13.72], [1.28, 1.69, 13.81], [1.3, 1.32, 15.93], [5.77, 6.21, 15.84], [6.06, 5.97, 17.95], [1.35, 1.42, 18.05], [1.27, 4.55, 7.31], [-0.28, 3.0, 6.95], [-0.24, 3.02, 9.24], [1.31, 4.58, 9.49], [1.26, 4.57, 11.7], [-0.3, 3.01, 11.49], [-0.27, 3.18, 13.85], [1.51, 4.54, 13.8], [1.21, 4.56, 15.91], [-0.21, 2.93, 16.11], [-0.23, 2.94, 18.54], [1.29, 4.55, 18.01], [1.27, 7.65, 7.31], [-0.28, 6.11, 6.95], [-0.24, 6.13, 9.24], [1.31, 7.68, 9.49], [1.26, 7.67, 11.7], [-0.3, 6.11, 11.49], [-0.26, 5.91, 13.73], [1.05, 7.69, 13.79], [1.36, 7.62, 15.91], [-0.29, 6.12, 15.96], [-0.24, 6.06, 18.62], [1.3, 7.61, 18.01], [1.27, 10.76, 7.31], [-0.28, 9.21, 6.95], [-0.24, 9.23, 9.24], [1.31, 10.79, 9.49], [1.26, 10.77, 11.7], [-0.3, 9.22, 11.49], [-0.45, 9.24, 13.82], [1.31, 10.54, 13.84], [1.22, 10.86, 15.98], [-0.21, 9.17, 16.07], [-0.24, 9.23, 18.52], [1.37, 10.69, 18.09], [4.38, 4.55, 7.31], [2.83, 3.0, 6.95], [2.87, 3.02, 9.24], [4.42, 4.58, 9.49], [4.36, 4.57, 11.7], [2.8, 3.01, 11.49], [-3.18, 9.21, 13.72], [4.36, 4.8, 13.78], [4.42, 4.46, 15.89], [2.8, 2.99, 16.04], [2.85, 3.02, 18.56], [4.42, 4.51, 18.03], [4.38, 7.65, 7.31], [2.83, 6.11, 6.95], [2.87, 6.13, 9.24], [4.42, 7.68, 9.49], [4.36, 7.67, 11.7], [2.8, 6.11, 11.49], [2.82, 6.31, 13.83], [4.61, 7.64, 13.78], [4.28, 7.74, 15.91], [2.88, 6.06, 16.07], [2.91, 6.08, 18.54], [4.38, 7.66, 18.0], [3.85, 8.23, 31.4], [3.85, 6.16, 30.56], [2.82, 7.19, 28.88], [2.82, 5.12, 28.02], [3.85, 8.22, 26.32], [3.86, 6.16, 25.47], [2.82, 7.19, 23.78], [2.83, 5.12, 22.93], [1.79, 6.15, 21.23], [3.8, 6.15, 20.38], [-0.28, 4.09, 31.4], [-0.28, 2.02, 30.56], [-1.32, 3.05, 28.88], [4.89, 7.19, 28.02], [-0.28, 4.09, 26.32], [-0.28, 2.02, 25.47], [-1.32, 3.05, 23.78], [4.9, 7.18, 22.9], [3.85, 8.23, 21.24], [-0.28, 2.08, 20.39], [1.79, 6.16, 31.4], [1.78, 4.09, 30.56], [0.75, 5.12, 28.88], [0.75, 3.05, 28.02], [1.78, 6.16, 26.32], [1.79, 4.09, 25.47], [0.75, 5.12, 23.77], [0.75, 3.05, 22.93], [-0.28, 4.08, 21.23], [1.87, 3.99, 20.53], [5.92, 6.16, 31.4], [-0.28, 10.29, 30.56], [4.89, 5.12, 28.88], [-1.32, 9.26, 28.02], [5.92, 6.16, 26.32], [-0.28, 10.29, 25.47], [4.9, 5.13, 23.76], [-1.32, 9.27, 22.92], [3.85, 4.09, 21.22], [-0.27, 10.24, 20.36], [1.79, 2.02, 31.4], [-4.42, 6.16, 30.56], [0.75, 0.98, 28.88], [0.75, 11.33, 28.02], [1.78, 2.02, 26.32], [-4.42, 6.16, 25.47], [0.75, 0.98, 23.76], [0.74, 11.34, 22.9], [5.92, 6.16, 21.15], [-4.35, 6.14, 20.39], [3.85, 4.09, 31.4], [-2.35, 8.23, 30.56], [2.82, 3.05, 28.88], [-3.39, 7.19, 28.02], [3.85, 4.09, 26.32], [-2.35, 8.23, 25.47], [2.82, 3.05, 23.78], [-3.39, 7.2, 22.92], [1.79, 2.03, 21.23], [-2.46, 8.34, 20.47], [1.79, 10.3, 31.4], [1.78, 8.23, 30.56], [0.75, 9.26, 28.88], [0.75, 7.19, 28.02], [1.78, 10.29, 26.32], [1.79, 8.23, 25.47], [0.75, 9.26, 23.77], [0.76, 7.2, 22.93], [-0.29, 8.23, 21.22], [1.88, 8.32, 20.49], [-2.35, 6.16, 31.4], [-2.35, 4.09, 30.56], [-3.39, 5.12, 28.88], [2.82, 9.26, 28.02], [-2.35, 6.16, 26.32], [-2.35, 4.09, 25.47], [-3.39, 5.13, 23.78], [2.82, 9.26, 22.96], [1.79, 10.29, 21.24], [-2.45, 4.0, 20.5], [-0.28, 8.23, 31.4], [-0.28, 6.16, 30.56], [-1.32, 7.19, 28.88], [-1.32, 5.12, 28.02], [-0.28, 8.22, 26.32], [-0.28, 6.16, 25.47], [-1.32, 7.19, 23.77], [-1.32, 5.12, 22.93], [-2.35, 6.16, 21.23], [-0.28, 6.15, 20.53]], "largest_force_eV_per_A": 0.075}, "run_times": ["structure search with the learned potential PET-MAD and D3 (186 atoms): 293 s on 16 vCPUs (AMD EPYC).", "r²SCAN+rVV10 relaxation of a slab in our DFT code, 3 runs (90 to 186 atoms): 65 to 1,335 s each on 16 vCPUs (AMD EPYC, Intel Xeon).", "r²SCAN+rVV10 single point of a slab in our DFT code, 3 runs (90 to 186 atoms): 55 to 560 s each on 16 vCPUs (AMD EPYC, Intel Xeon)."]}